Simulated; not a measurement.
{"formula": "CsLaS2", "space_group": "R-3m", "property": "dielectric response", "method": {"name": "r²SCAN perturbation theory for the field, and r²SCAN+rVV10 finite displacements for the vibrations, at 0 K", "program": "dft", "known_error": "In our tests against measurements, in r²SCAN, electronic permittivities of main-group and closed-shell compounds were typically 4% too high (65 crystals), and static ones under 20 were 4% off (85, mostly measured at room temperature)."}, "notes": ["The indices and the reflectance, at normal incidence, hold well below the gap and above the vibrations, and the polarisability is by Clausius and Mossotti's relation. A single permittivity is a mean over directions, and the single index and the reflectance follow from the mean electronic permittivity. The principal indices are listed lowest first, and the birefringence is their spread.", "Tensors have x along a and y in the plane of a and b, and a Born tensor is that of the atom at its site's listed position, with a row for each direction of the field.", "The listed frequencies are harmonic, at Γ and transverse, with each degenerate set given once. Stability away from Γ wasn't calculated.", "The remaining notes are on the crystal's structure and ground state.", "The gap in r²SCAN+rVV10 is typically 20 to 30% too narrow, by our tests."], "values": {"static_permittivity": 11.9, "electronic_permittivity": 4.44, "ionic_permittivity": 7.46, "refractive_index": 2.11, "principal_refractive_indices": [1.996, 2.162, 2.162], "birefringence": 0.166, "reflectance_below_the_gap": 0.127, "electronic_polarisability_Å3_per_formula_unit": 16.5, "static_permittivity_tensor": [[13.6, 0, 0], [0, 13.6, 0], [0, 0, 8.47]], "electronic_permittivity_tensor": [[4.67, 0, 0], [0, 4.67, 0], [0, 0, 3.98]], "born_charges_e": [{"site": "Cs", "mean": 1.38, "tensor": [[1.09, 0, 0], [0, 1.09, 0], [0, 0, 1.96]]}, {"site": "La", "mean": 3.68, "tensor": [[4.42, 0, 0], [0, 4.42, 0], [0, 0, 2.2]]}, {"site": "S", "mean": -2.53, "tensor": [[-2.76, 0, 0], [0, -2.76, 0], [0, 0, -2.08]]}], "infrared_active_frequencies_cm-1": [58, 102, 164, 215], "permittivity_that_each_adds": [0.08, 0.75, 5.89, 0.75], "other_optical_frequencies_cm-1": [189, 247], "highest_polar_longitudinal_frequency_cm-1": 279}, "structure": {"cell": {"a": 4.31, "c": 24.087}, "sites": [["Cs", "3a", 0, 0, 0], ["La", "3b", 0, 0, 0.5], ["S", "6c", 0, 0, 0.2298]], "relaxed_in": "r²SCAN+rVV10", "starting_structure": "a calculated one from the Materials Project"}, "ground_state": {"method": "r²SCAN+rVV10", "program": "dft", "energy_above_hull_meV_per_atom": 0, "magnetic_order": "none"}, "notes_on_the_results": {"notes": ["Of the 7.46 that the ions add to the mean permittivity, 5.89 comes from the vibration at 164 cm⁻¹ (kinetic energy 74% S and 25% La), 0.75 from that at 102 cm⁻¹ (60% Cs, 24% La and 16% S) and 0.75 from that at 215 cm⁻¹ (65% S and 35% La). The polar vibrations' mean frequency, weighted by what each adds and taken over inverse squares, is 155 cm⁻¹. That leaves out those under 102 cm⁻¹, which together add only 0.08.", "The lowest optical vibration's kinetic energy is 60% Cs and 34% La, and the highest one's 100% S.", "The structure's symmetry forbids piezoelectricity."]}, "run_times": {"this_property": ["r²SCAN+rVV10 finite-difference Γ-point phonons with their ground state (4 atoms, 196 k-points): 12 s on 16 vCPUs (AMD EPYC).", "r²SCAN DFPT permittivity and Born charges with their ground state (4 atoms, 196 k-points, further k-points of its own for the field's response): 15 s on 4 vCPUs (AMD EPYC).", "Together these used 4.2 vCPU-minutes."]}}